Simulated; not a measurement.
{"formula": "AcFeN2", "space_group": "P3_121", "property": "effective masses", "method": {"name": "r²SCAN without spin–orbit coupling or phonons, as the bare bands' conductivity masses, averaged over each edge's carriers at 300 K", "program": "The DFT code and BoltzTraP2 26.3.1"}, "notes": ["A carrier's mass is the harmonic mean over directions.", "The distance to the next band is the least at one k-point, among the states within 0.1 eV of the edge.", "Spin–orbit coupling on its heavy atoms can change the masses markedly.", "The moments are held in their order, which a real crystal may have lost at 300 K. Another order, even of nearly the same energy, can halve or double a heavy mass.", "The remaining notes are on the crystal's structure and ground state.", "r²SCAN can choose the wrong magnetic order, or give one to a crystal that really has none."], "caution": "Some of these results are doubtful; see the notes after them.", "values": {"electron_mass_mₑ": 2.5, "electron_masses_by_direction_mₑ": {"in the ab plane": 2.0, "along c": 5.2}, "electron_density_of_states_mass_mₑ": 2.3, "effective_density_of_conduction_states_at_300_K_per_cm3": 8.7e+19, "distance_to_the_next_conduction_band_of_its_spin_eV": 0.0, "hole_mass_mₑ": 5.9, "hole_masses_by_direction_mₑ": {"in the ab plane": 7.7, "along c": 3.9}, "hole_density_of_states_mass_mₑ": 15, "effective_density_of_valence_states_at_300_K_per_cm3": 1.5e+21, "distance_to_the_next_valence_band_of_its_spin_eV": 0.0}, "structure": {"cell": {"a": 5.764, "c": 6.602}, "sites": [["Fe", "3a", 0.4225, 0, "1/3"], ["Ac", "3b", 0.3477, 0, "5/6"], ["N", "6c", 0.1332, 0.699, 0.4602]], "relaxed_in": "r²SCAN", "starting_structure": "a calculated one from the Alexandria database"}, "ground_state": {"method": "r²SCAN", "program": "dft", "energy_above_hull_meV_per_atom": 0, "magnetic_order": "antiferromagnetic"}, "notes_on_the_results": {"notes": ["The gap of these bands, 1.39 eV, is well under HSE06's, 2.36, but HSE06 can overstate the gaps of such compounds, so either may be the nearer.", "The magnetic cell is twice as large as the crystal's primitive cell. That folds the bands, so the next band can be the same one, brought from another wavevector.", "The remaining notes are on the crystal's structure and ground state.", "Without a U, the gap in r²SCAN of a compound with moments on an open d shell can be several times too narrow."], "on_the_method": {"known_error": "We have no test on magnets or on bands as narrow as its holes', whose masses depend strongly on the functional, and whose real carriers often hop as small polarons."}}, "run_times": {"this_property": ["r²SCAN single point with band energies, 5 runs (24 atoms, 144 k-points, spin-polarised): from 99 s (bands at 28 k-points) to 13 min (bands at 320 k-points) on 16 vCPUs (Intel Xeon), summing to 35 min.", "BoltzTraP2, band interpolation and Boltzmann transport (24 atoms, 24 bands, 265 irreducible k-points): 9 s on 4 vCPUs (Intel Xeon).", "Together these used 9.4 vCPU-hours."]}}